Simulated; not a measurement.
{"material": "A free film of wurtzite (P6₃mc) ZnO with (10-10) faces, 6 layers of cations thick, in a 2×1 cell, at its crystal's own lattice, with 1 × (NH3 taken up) on each face of the cell", "series": ["A free film of wurtzite (P6₃mc) ZnO with (10-10) faces, 6 layers of cations thick, in a 2×1 cell, at its crystal's own lattice, with both faces ended alike. What changes is the ending.", "A free film of a compound in the phase wurtzite (P6₃mc) with (10-10) faces, 6 layers of cations thick, in a 2×1 cell, at its crystal's own lattice, with 1 × (NH3 taken up) on each face of the cell. What changes is the compound.", "A free film of wurtzite (P6₃mc) ZnO with (10-10) faces, 6 layers of cations thick, in a 2×1 cell, at its crystal's own lattice, with n × (NH3 taken up) on each face of the cell. What changes is the number n."], "method": "Plane-wave PAW DFT in VASP 6.6.1, with static nuclei and a 600 eV cutoff, on a neutral periodic film of Zn24O24H6N2 with 14 Å of vacuum and a dipole correction. It was cut from the crystal's r²SCAN+rVV10 structure (indexed on a cell of 3.231, 3.231 and 5.200 Å at 90.0°, 90.0° and 120.0°), with a face of 6.461 × 5.200 Å at 90.0°. Energies are on a 3×2 k-mesh that is shifted off Γ. Levels are on a 3×4 one with Γ, which can miss a band's edge, and so are HSE06's energies, as differences from r²SCAN+rVV10's. One-shot HSE06 is HSE06's energy and levels on r²SCAN+rVV10's orbitals, without self-consistency. There is no vibrational energy, substrate or electrode. The learned potential PET-MAD, with an electrostatic term of ours, relaxed 660 arrangements of a face on 2 cuts of the crystal, with the inside held, and then 43 whole films. With its steps, r²SCAN+rVV10 relaxed 1 structure. No larger cell was searched, and no other phase unless the film fell into it. Its cations were cut only as they can be in the face's smallest cell. Every atom was free, with no symmetry. The other functionals' values are single points on that structure and on its crystal's. By our own marks, a film keeps its phase if at most a twentieth of its middle layers' bonds break, as few are new, and as vectors they lie within 0.28 Å of the crystal's on average. A bond that moves by over 1.2 Å counts as broken.", "known_errors": ["r²SCAN+rVV10's adsorption energies of water, with no vibrations, against 10 heats measured on oxides' powders: 39% off on average (our mark is 25%), and 10 are too large in size; the changes between them are 59% off (mark 50%), and 26 of 33 go the right way. This missed our marks.", "r²SCAN+rVV10's adsorption energies of water and ammonia, with no vibrations, against 6 from thermal desorption off single faces of TiO2 and MgO: 24% off on average (our mark is 25%), and 5 are too large in size; the changes between them are 40% off (mark 50%), and 6 of 6 go the right way. This met our marks.", "r²SCAN+rVV10's surface energies with water, against 7 measured on powders: 62% off on average (our mark is 25%), and 0 are too large in size; the changes between them are 92% off (mark 50%), and 13 of 17 go the right way. This missed our marks.", "The crystals' ionisation energies in HSE06, one-shot or self-consistent, against 9 from photoemission on oxides and GaN: 7% off on average (our mark is 10%), and 3 are too large in size; the changes between them are 71% off (mark 50%), and 24 of 27 go the right way. This missed our marks.", "A search with twice the effort, from another seed, found a lower form, by over 0.02 J/m², in 3 of 34 films with an ending or moved ions that keep their phase. The largest gain was 0.09 J/m², or 8% of their mean surface energy.", "The records give the forms so found, but a film with no such start may have missed as much.", "With hydrogen on the faces, the levels depend on which of several nearly tied arrangements is lowest. In 33 of our first 94 watered films with several forms, those within 0.1 eV of each other differed by over 0.5 eV in the vacuum's step, and by up to 1.9 eV, or 30% of an ionisation energy.", "In PBEsol, Quantum ESPRESSO's energies for each area differ from VASP's by 1.1% on average, in 82 of our bare films.", "On average over the 27 of our bare ZnO films that had both, one-shot HSE06 differs from self-consistent HSE06 by 0.4% in the energy for each area, +0.32 eV (+5.0%) in the ionisation energy and +0.09 eV (+3.4%) in the gap."], "thickness_at_the_crystal's_density_nm": 1.68, "r²SCAN+rVV10_phase": "Of the 48 bonds that its middle has as cut, it has broken 0, and it has made 0 new. As vectors they lie 0.02 Å from the crystal's. The coordination there is 4.0. So it keeps its phase.", "energies": {"about": "The film's energy over that of its crystal and the gases, for the area of its two faces, so it's their mean. The cell takes up 2 NH3, as free molecules at 0 K.", "surface_energy_J_per_m2": {"r²SCAN+rVV10": 0.628, "r²SCAN": 0.517, "PBEsol": 0.385, "LDA": 0.376, "one-shot HSE06": 0.474, "spread_as_percent_of_the_main_value": 40}, "the_compound's_usual_phase": "wurtzite (P6₃mc)", "the_film's_energy_over_that_phase's_crystal_and_the_gases_meV_per_cation": {"r²SCAN+rVV10": 109.8, "r²SCAN": 90.3, "PBEsol": 67.3, "LDA": 65.7, "one-shot HSE06": 82.8}, "coverage": "2.98 × (NH3 taken up) per nm²", "energy_of_the_change_from_the_bare_film_eV": {"for": "each (NH3 taken up)", "r²SCAN+rVV10": -1.393, "r²SCAN": -1.259, "PBEsol": -1.288, "LDA": -1.589, "one-shot HSE06": -1.122, "methods_agree_on_the_sign": "yes"}}, "r²SCAN+rVV10_stress": {"about": "The film's stress beyond its crystal's, as the mean of its two faces. It's positive where a face would shrink, and x is along the cell's first axis.", "surface_stress_N_per_m": {"xx": -0.58, "yy": -0.37, "xy": 0.0}}, "r²SCAN+rVV10_polarisation": {"cations'_mean_shift_against_the_anions_along_x_y_and_the_normal_A": {"in_the_crystal": [0.0, 0.624, 0.0], "in_the_film's_middle": [0.0, 0.626, 0.002]}, "about_that_shift": "The film's is the crystal's, plus the mean change in each middle cation's offset from the centre of the 5 anions that are its nearest in the unstrained crystal.", "that_shift_in_the_middle_along_the_crystal's_as_percent_of_it": 100}, "levels_eV": {"the_top's_vacuum_over_the_bottom's": {"r²SCAN+rVV10": -0.03, "r²SCAN": -0.03, "PBEsol": -0.02, "LDA": -0.02}, "about_the_edges": "Against the vacuum beside each face. The film's own edges are its last filled and first empty levels, wherever in the film they lie. The crystal's edges are those of the bulk, placed by the mean potential at the middle layers' cations, so they leave out surface states and confinement.", "the_film's_own_edges": {"r²SCAN+rVV10": {"top": {"ionisation_energy": 3.91, "electron_affinity": 2.6}, "bottom": {"ionisation_energy": 3.94, "electron_affinity": 2.63}, "gap": 1.31}, "one-shot HSE06": {"top": {"ionisation_energy": 4.97, "electron_affinity": 2.32}, "bottom": {"ionisation_energy": 5.0, "electron_affinity": 2.35}, "gap": 2.65}}, "the_crystal's_edges": {"r²SCAN+rVV10": {"top": {"ionisation_energy": 4.06, "electron_affinity": 2.87}, "bottom": {"ionisation_energy": 4.08, "electron_affinity": 2.9}, "gap": 1.19}, "one-shot HSE06": {"top": {"ionisation_energy": 5.12, "electron_affinity": 2.54}, "bottom": {"ionisation_energy": 5.15, "electron_affinity": 2.57}, "gap": 2.58}}, "change_in_the_crystal's_ionisation_energy_from_the_bare_film_as_the_faces'_mean": {"r²SCAN+rVV10": -2.19, "one-shot HSE06": -2.19, "methods_agree_on_the_sign": "yes"}}, "r²SCAN+rVV10_structure": {"about": "Coordinations are Hoppe's effective ones, with their weighted bond lengths. An anion's charge is Bader's, with its hydrogens'. A face's anions are those down to 1.2 Å under its outer layer of cations.", "space_group_within_0.05_A": "Pm", "its_cut_leaves_two_like_faces": true, "the_crystal": {"coordination": 4.0, "bond_A": 1.969, "bader_charge_e": 1.27, "anions": ["4 O on 4 cations at 1.97 Å, -1.27 e"]}, "layers_of_cations_from_the_top": {"coordination": [3.7, 4.0, 4.0, 4.0, 4.0, 3.7], "bond_A": [1.952, 1.969, 1.969, 1.969, 1.969, 1.952], "bader_charge_e": [1.24, 1.26, 1.27, 1.27, 1.26, 1.24]}, "spacings_between_them_A": [2.737, 2.79, 2.795, 2.79, 2.737], "their_changes_from_the_crystal's_percent": [-2.2, -0.3, -0.1, -0.3, -2.2], "each_face's_anions_and_any_foreign_ones_inside": {"top": ["1 NH3 on 1 cation at 2.06 Å, +0.09 e", "2 O on 3 cations at 1.92 Å, -1.25 e", "2 O on 4 cations at 1.97 Å, -1.26 e"], "bottom": ["1 NH3 on 1 cation at 2.06 Å, +0.09 e", "2 O on 3 cations at 1.92 Å, -1.25 e", "2 O on 4 cations at 1.97 Å, -1.26 e"]}, "cell_A": [[6.461, 0.0, 0.0], [0.0, 5.2, 0.0], [0.0, 0.0, 33.5]], "fractional_positions": {"H": "0.6269 0.2973 0.7908; 0.3732 0.2973 0.7908; 0.5000 0.0975 0.7596; 0.9998 0.6079 0.2404; 0.1268 0.8078 0.2092; 0.8732 0.8079 0.2092", "N": "0.5000 0.2813 0.7731; 0.9999 0.7918 0.2269", "O": "0.5001 0.8736 0.7233; 0.0001 0.8763 0.7231; 0.7465 0.3719 0.6945; 0.2538 0.3719 0.6945; 0.7499 0.8724 0.6396; 0.2502 0.8724 0.6396; 0.0001 0.3732 0.6115; 0.5001 0.3706 0.6104; 0.0000 0.8747 0.5560; 0.5000 0.8741 0.5559; 0.2491 0.3751 0.5275; 0.7509 0.3751 0.5275; 0.2508 0.8767 0.4724; 0.7490 0.8767 0.4724; 0.9999 0.3773 0.4441; 0.4999 0.3779 0.4439; 0.9998 0.8768 0.3896; 0.4998 0.8794 0.3885; 0.2497 0.3797 0.3604; 0.7499 0.3797 0.3603; 0.2461 0.8813 0.3055; 0.7534 0.8813 0.3055; 0.4997 0.3861 0.2769; 0.9997 0.3836 0.2767", "Zn": "0.5001 0.5091 0.7230; 0.0001 0.5282 0.7104; 0.7497 0.9908 0.6968; 0.2505 0.9908 0.6968; 0.7462 0.4938 0.6381; 0.2540 0.4938 0.6380; 0.0001 0.9925 0.6121; 0.5001 0.9905 0.6119; 0.0000 0.4949 0.5557; 0.5000 0.4949 0.5548; 0.2499 0.9953 0.5282; 0.7501 0.9953 0.5282; 0.2500 0.4968 0.4718; 0.7498 0.4968 0.4718; 0.9999 0.9980 0.4452; 0.4999 0.9980 0.4443; 0.9998 0.4967 0.3881; 0.4998 0.4985 0.3880; 0.2460 0.0009 0.3620; 0.7537 0.0009 0.3620; 0.2493 0.5001 0.3033; 0.7501 0.5001 0.3033; 0.4997 0.0378 0.2896; 0.9998 0.0191 0.2771"}}, "run_times": ["a crystal's r²SCAN+rVV10 relaxation in VASP, with steps from PET-MAD (4 atoms): 283 s on 8 vCPUs (AMD EPYC).", "a search of the faces with the learned potential PET-MAD, 7 runs (24 to 56 atoms): 106 to 389 s each on 16 vCPUs (AMD EPYC, Intel Xeon).", "a film's r²SCAN+rVV10 relaxation in VASP, with steps from PET-MAD, 2 runs (24 atoms): 346 to 435 s each on 16 vCPUs (Intel Xeon).", "a film's r²SCAN+rVV10 relaxation in VASP, with steps from PET-MAD, 2 runs (56 atoms): 1,676 to 2,185 s each on 32 vCPUs (AMD EPYC).", "relaxations with the learned potential PET-MAD, 3 runs (24 to 56 atoms): 14 to 43 s each on 8 vCPUs (AMD EPYC, Intel Xeon).", "a film's single points in VASP, in r²SCAN+rVV10, r²SCAN, PBEsol and the LDA, with Bader's charges by critic2 (56 atoms): 1,416 s on 32 vCPUs (AMD EPYC).", "a film's one-shot HSE06 single point in VASP, after one in r²SCAN+rVV10 (56 atoms): 1,248 s on 32 vCPUs (AMD EPYC).", "a crystal's single points in VASP, in r²SCAN+rVV10, r²SCAN, PBEsol and the LDA, with Bader's charges by critic2, 3 runs (4 to 8 atoms): 141 to 281 s each on 8 vCPUs (AMD EPYC, Intel Xeon).", "a crystal's one-shot HSE06 single point in VASP, after one in r²SCAN+rVV10 (8 atoms): 327 s on 16 vCPUs (AMD EPYC).", "a crystal's one-shot HSE06 single point in VASP, after one in r²SCAN+rVV10, 2 runs (4 atoms): 348 to 370 s each on 8 vCPUs (AMD EPYC).", "a film's single points in VASP, in r²SCAN+rVV10, r²SCAN, PBEsol and the LDA, with Bader's charges by critic2 (24 atoms): 473 s on 16 vCPUs (AMD EPYC).", "a film's r²SCAN+rVV10 single point in VASP, as a triplet (24 atoms): 485 s on 16 vCPUs (Intel Xeon).", "a film's one-shot HSE06 single point in VASP, after one in r²SCAN+rVV10 (24 atoms): 803 s on 16 vCPUs (AMD EPYC).", "a molecule's r²SCAN+rVV10 relaxation in VASP, and its single points in the other functionals (4 atoms): 344 s on 16 vCPUs (Intel Xeon)."]}